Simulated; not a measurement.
{"formula": "PdPtCuIn", "space_group": "F-43m", "property": "orbital make-up of the electronic states", "method": {"name": "r²SCAN, with Löwdin's projections of the states", "program": "our DFT code", "known_error": "In our tests on 61 crystals, our DFT code and VASP agreed within 0.05 eV on a centre and 1 point on a share nine times in ten, but another choice of orbitals often changes a share by 10 to 60% of itself, and typically moves a centre by 0.1 eV, or by 0.3 for an early metal's d and 0.7 for a metal's p."}, "notes": ["Our DFT code projects the states on free atoms' orbitals, made orthogonal by Löwdin's method, and our own script averages over energy, so counts and shares are approximate.", "A shell's centre is the mean energy of the middle 80% of its filled states, over all its element's atoms, and its marks are the means around their 10% and 90% points. Its count includes its share of the bonds, so a formally empty shell has one too.", "Energies are from the Fermi level, and states are counted down to −12 eV, or −17 for In 5s and In 5p. A shell may have gaps between its marks, so its centre is a mean and needn't be a level. Weight in a distant band can pull a mark far out, and the centre too.", "Densities of states are of both spins, and are converged to about 5%, except beside narrow peaks and in dips. Those at the Fermi level are averaged over about 0.1 eV, so beside a steep edge they take in its tail.", "The rest of the states lies in shells that aren't named, such as most elements' outer s, or in no orbital, as between the atoms. Most metals' empty p shells aren't projected on, so their neighbours' counts and shares take in part of that weight.", "These states are calculated without spin–orbit coupling, which would split In 5p and Pt 5d."], "values": {"filled_shells": {"Pd 4d": {"electrons_per_atom": 9.4, "centre_eV": -3.11, "lower_mark_eV": -5.0, "upper_mark_eV": -1.5}, "Pt 5d": {"electrons_per_atom": 9.1, "centre_eV": -3.34, "lower_mark_eV": -5.1, "upper_mark_eV": -1.5}, "Cu 3d": {"electrons_per_atom": 9.8, "centre_eV": -2.43, "lower_mark_eV": -4.0, "upper_mark_eV": -1.5}, "In 5s": {"electrons_per_atom": 1.1, "centre_eV": -6.76, "lower_mark_eV": -8.8, "upper_mark_eV": -2.1}, "In 5p": {"electrons_per_atom": 2.2, "centre_eV": -4.1, "lower_mark_eV": -6.7, "upper_mark_eV": -0.8}}, "states_at_the_fermi_level_per_eV_per_atom": 0.38, "mean_states_per_eV_per_atom_in_ranges_from_the_fermi_level": {"−1.5 to 0 eV": 0.64, "−0.3 to 0 eV": 0.38, "0 to 0.3 eV": 0.37, "0 to 1.5 eV": 0.31}, "shares_at_the_fermi_level_percent": {"In 5p": 27, "Pt 5d": 22, "Pd 4d": 20, "Cu 3d": 8, "In 5s": 4, "the rest": 19}, "states_at_the_fermi_level_per_eV_per_atom_of_its_element": {"Pd 4d": 0.31, "Pt 5d": 0.34, "Cu 3d": 0.12, "In 5s": 0.064, "In 5p": 0.42}}, "structure": {"cell": {"a": 6.268}, "sites": [["Pd", "4a", 0, 0, 0], ["Pt", "4b", 0.5, 0.5, 0.5], ["Cu", "4c", 0.25, 0.25, 0.25], ["In", "4d", 0.75, 0.75, 0.75]], "relaxed_in": "r²SCAN", "starting_structure": "a calculated one from the Alexandria database"}, "ground_state": {"method": "r²SCAN", "program": "our DFT code", "energy_above_hull_meV_per_atom": 36, "magnetic_order": "none"}, "notes_on_the_results": {"notes": ["Within 1.5 eV of the Fermi level the density of states, per eV and atom and averaged over about 0.1 eV, is highest (2.51) at −1.45 eV. It stays above half of that from −1.73 to −1.27 eV, which reaches beyond those 1.5 eV. Within 1.5 eV of the Fermi level it is lowest (0.20) at −0.75 eV.", "The remaining notes are on the crystal's structure and ground state.", "The crystal lies 36 meV per atom above another structure of this formula, one from OQMD in space group I-4m2."]}, "run_times": {"this_property": ["Our DFT code, r²SCAN single point with density of states (4 atoms, 10×10×10 k-mesh, 18×18×18 k-mesh for the density of states): 18 s on 4 vCPUs (Intel Xeon)."]}}